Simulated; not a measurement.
{"conductor": "CoSi (B20)", "space_group": "P2_13 (198)", "shape": "a free-standing wire along [100]", "atoms_in_the_bare_cut's_repeat": "Co10Si10", "nominal_diameter_nm_at_r²SCAN's_lattice": 0.78, "series": ["The wires of CoSi (B20) along [100]", "Conductors' bare wires of about 0.8 nm in diameter"], "about": "The ballistic conductance counts the channels that are open along the current, with the atoms at rest. It's the most that this perfect periodic structure could pass, with ideal contacts, and isn't a resistivity: a real line conducts far less once it's longer than a mean free path, and roughness can scatter its surface's states most.", "method": "Plane-wave PAW DFT in VASP, in r²SCAN, PBEsol and RPBE, at 450 eV, with the datasets Si and Co, about 11 Å of vacuum and no dipole correction. The structure is r²SCAN's, and in PBEsol and RPBE it's scaled evenly to that method's own bulk volume, without being relaxed again. The self-consistent run, which gives the work function, has a Gaussian smearing of 0.06 eV, and k-points that span 60 Å or more. In its fixed potential we took the bands and their slopes at 54 k-points in r²SCAN, on a mesh that is 3 times as fine near the Fermi level. Our own script then continued each level linearly across its cell of that mesh, found the chemical potential at 300 K, and averaged the number of open channels over the electrons' energies. The bulk's values are calculated likewise, along the same direction. The nominal diameter and cross-section are those of a cylinder that holds the conductor's atoms at the bulk's mean volume for an atom. The excess energy is at 0 K, over as much of the bulk crystal as its atoms make. 1 fΩ m² is 10⁻¹⁵ Ω m², and one quantum is 77.5 µS.", "structure_found_by": "Of the round cuts of about this diameter through the crystal, we took the one that breaks the fewest bonds for its girth and keeps near the formula, by a count of bonds and not by DFT. It keeps r²SCAN's bulk lattice along its axis, in the shortest repeat. PBEsol relaxed all its atoms, both as cut and from a shaken start with no symmetry. The shaken one ended no lower, to within 7 meV, so r²SCAN then relaxed the other. Longer repeats and other packings weren't searched, so it needn't be the lowest form, and a real wire might reconstruct or break up. r²SCAN's relaxation has 0.1 eV of smearing, and k-points that span 40 Å or more. With those it also tried a start with parallel moments and one with mixed signs. The cell is 0.440 eV lower with moments, so it was relaxed again with them. r²SCAN's final run at that structure had a largest moment of 1.23 μB and a conductance along [100] of 0.295 per fΩ m². Another start ended in a different state, 33.4 meV higher, with a largest moment of 1.22 μB. We then relaxed the wire once more from that start, with k-points that span 150 Å and the final run's smearing, and with each stage taking the last one's density. On those k-points it ended 5 meV below the earlier structure, which wasn't relaxed again, and on the final run's it lay 5 meV below the first state. The results are all at this last structure, where the other methods start from its moments, and take a start from larger ones only if it ends over 3 meV lower. Another magnetic order may be lower still.", "tests": "Our sums gave free electrons' exact conductance within 1% in one, two and three dimensions, but they can miscount at a node or a small gap, usually upwards, unless the mesh there is very fine. Several metals' bulk conductances are within about 1% of those that a second code, our DFT code, gave by another method, and CoSi's and CuAl2's within 3%. A finer mesh moved most tested bulks' by at most about 1%. In six wires, of Cu, Ru, Mo, NiAl, CoSi and NbAs, a cutoff of 600 eV, 5 Å more vacuum or denser k-points in the self-consistent run moved r²SCAN's conductance by at most 1.3%, its excess energy by 0.2% and its work function by 0.09 eV (2%). Two other settings matter more. ", "lab_check": "The conductance hasn't been checked against measurements. The work functions missed our check, on 24 clean faces of ten elements, in films of 1.5 nm or more, against Derry, Kern and Worth's recommended values (as arXiv:1902.07811 quotes them). On average r²SCAN's were 0.28 eV (5.9%) off, PBEsol's 0.20 eV (4.2%) and RPBE's 0.41 eV (8.7%), mostly too low, where our mark was 5%. Their changes between faces were 38 to 43% off, against a mark of 35%, though about 89% had the right sign.", "doubts": ["Some of these results are doubtful; see the notes after them."], "results": {"r²SCAN": {"ballistic_conductance_along": {"[100]": {"in_quanta_of_2e2_over_h": 1.02, "per_area_of_the_cross_section_per_fOhm_m2": 0.165, "the_bulk's_per_fOhm_m2": 0.0657, "over_the_bulk's": 2.51, "quanta_with_the_chemical_potential_shifted_by_eV": {"-0.2": 1.78, "-0.1": 1.25, "+0.1": 2.04, "+0.2": 1.12}, "percent_in_the_up_spin": 85, "conductivity_over_the_bulk's_if_all_states_had_one_lifetime": 1.85}}, "density_of_states_at_the_chemical_potential_per_eV_and_atom_of_the_conductor": 0.326, "the_bulk's_density_of_states": 0.141, "work_function_eV": 4.56, "excess_energy_eV_per_atom": 0.787, "excess_energy_per_nominal_surface_J_m2": 2.34, "moments_in_the_atoms'_spheres_muB": {"least": -0.84, "most": 1.17, "sum": 1.9}}, "PBEsol": {"lengths_scaled_by": 1.0007, "ballistic_conductance_along": {"[100]": {"in_quanta_of_2e2_over_h": 1.41, "per_area_of_the_cross_section_per_fOhm_m2": 0.227, "the_bulk's_per_fOhm_m2": 0.0757, "over_the_bulk's": 3.0, "quanta_with_the_chemical_potential_shifted_by_eV": {"-0.2": 2.91, "-0.1": 2.04, "+0.1": 2.5, "+0.2": 2.99}, "percent_in_the_up_spin": 50, "conductivity_over_the_bulk's_if_all_states_had_one_lifetime": 1.98}}, "density_of_states_at_the_chemical_potential_per_eV_and_atom_of_the_conductor": 0.63, "the_bulk's_density_of_states": 0.159, "work_function_eV": 4.67, "excess_energy_eV_per_atom": 0.873, "excess_energy_per_nominal_surface_J_m2": 2.59, "moments_in_the_atoms'_spheres_muB": {"least": -0.44, "most": 0.33, "sum": 0.07}}, "RPBE": {"lengths_scaled_by": 1.0161, "ballistic_conductance_along": {"[100]": {"in_quanta_of_2e2_over_h": 1.68, "per_area_of_the_cross_section_per_fOhm_m2": 0.263, "the_bulk's_per_fOhm_m2": 0.0754, "over_the_bulk's": 3.49, "quanta_with_the_chemical_potential_shifted_by_eV": {"-0.2": 2.82, "-0.1": 1.49, "+0.1": 2.38, "+0.2": 2.73}, "percent_in_the_up_spin": 52, "conductivity_over_the_bulk's_if_all_states_had_one_lifetime": 2.32}}, "density_of_states_at_the_chemical_potential_per_eV_and_atom_of_the_conductor": 0.725, "the_bulk's_density_of_states": 0.172, "work_function_eV": 4.47, "excess_energy_eV_per_atom": 0.685, "excess_energy_per_nominal_surface_J_m2": 1.98, "moments_in_the_atoms'_spheres_muB": {"least": -0.48, "most": 0.8, "sum": 0.3}}, "PBEsol+SOC": {"no_result": "It's magnetic in PBEsol, and we added spin–orbit coupling only where there are no moments."}}, "agreement_on_the_conductance_per_area": {"[100]": {"range_across_methods_as_percent_of_their_mean": 45, "it_is": "above the bulk's in every method"}}, "inside_the_wire": {"about": "In r²SCAN. The shares of the conductance along [100] weigh each state by its projections on the atoms' spheres, which favour d orbitals.", "a_bond_joins_atoms_of_the_ideal_cut_within_A": 2.75, "percent_of_the_bulk's_bonds_lost": 31, "mean_change_in_a_bond's_length_percent": -1.5, "widest_distance_across_between_nuclei_A": 6.5, "percent_of_atoms_that_lost_a_bond": 80, "percent_of_the_conductance_on_those": 84}, "structure_in_r²SCAN": {"repeat_A": [[4.3833, 0.0, 0.0]], "currents'_directions": {"[100]": [1.0, 0.0, 0.0]}, "atoms_A": [["Co", 0.636, 5.62, 7.377], ["Si", 2.849, 5.678, 8.143], ["Si", 1.531, 3.535, 7.419], ["Co", 3.768, 3.552, 8.208], ["Co", 1.526, 4.41, 9.523], ["Si", 3.712, 4.39, 5.805], ["Co", 2.847, 6.554, 6.072], ["Si", 0.623, 6.592, 9.65], ["Si", 3.719, 4.464, 10.332], ["Co", 1.532, 4.449, 5.292], ["Co", 3.786, 7.753, 8.054], ["Si", 1.599, 7.874, 7.545], ["Si", 0.663, 6.647, 5.348], ["Co", 2.803, 6.56, 10.217], ["Co", 2.828, 2.29, 6.089], ["Si", 0.737, 2.191, 9.654], ["Si", 2.795, 1.376, 8.163], ["Co", 0.589, 1.415, 7.426], ["Co", 2.926, 2.324, 10.234], ["Si", 0.629, 2.327, 5.335]], "their_moments_muB": [0.18, -0.01, 0.0, -0.19, 0.13, 0.02, 0.69, -0.02, -0.03, -0.69, 1.17, -0.02, 0.0, 1.07, -0.5, -0.04, 0.01, -0.84, 0.92, 0.05]}, "notes_on_the_results": {"doubts": ["It has moments in r²SCAN, unlike the bulk in these runs. r²SCAN tends to overestimate a metal's moments, so they may be too large or spurious.", "The methods differ by over half on the largest moment, which is part of their spread.", "In r²SCAN two starts ended in different states of the spins, and this is the lowest that we found.", "In r²SCAN and PBEsol the conductance changes by over half within 0.1 eV of the chemical potential, so a small error in the levels would move it much."]}, "run_times": ["r²SCAN relaxation of a bulk crystal, in VASP, 2 runs (8 atoms): 38 to 70 s each on 16 vCPUs (AMD EPYC).", "r²SCAN bands of a bulk crystal, in VASP (8 atoms): 986 s on 32 vCPUs (Intel Xeon).", "PBEsol relaxation of a bulk crystal, in VASP, 2 runs (8 atoms): 15 to 37 s each on 16 vCPUs (AMD EPYC).", "PBEsol bands of a bulk crystal, in VASP (8 atoms): 560 s on 32 vCPUs (AMD EPYC).", "RPBE relaxation of a bulk crystal, in VASP, 2 runs (8 atoms): 25 to 71 s each on 16 vCPUs (AMD EPYC).", "RPBE bands of a bulk crystal, in VASP (8 atoms): 476 s on 32 vCPUs (Intel Xeon).", "PBEsol bands with spin–orbit coupling of a bulk crystal, in VASP (8 atoms): 2,521 s on 32 vCPUs (AMD EPYC).", "PBEsol relaxation of a wire, in VASP, 2 runs (20 atoms): 149 to 236 s each on 32 vCPUs (AMD EPYC, Intel Xeon).", "r²SCAN relaxation of a wire, in VASP, 2 runs (20 atoms): 285 to 886 s each on 32 vCPUs (AMD EPYC).", "r²SCAN single point of a wire, in VASP, 7 runs (20 atoms): 322 to 885 s each on 32 vCPUs (AMD EPYC, Intel Xeon).", "r²SCAN relaxation of a wire, in VASP, which ended unfinished (20 atoms): 1,059 s on 32 vCPUs (AMD EPYC).", "r²SCAN bands of a wire, in VASP (20 atoms): 2,049 s on 32 vCPUs (AMD EPYC).", "r²SCAN single point of a bulk crystal, in VASP (8 atoms): 192 s on 16 vCPUs (Intel Xeon).", "PBEsol bands of a wire, in VASP, 2 runs (20 atoms): 716 to 1,252 s each on 32 vCPUs (AMD EPYC, Intel Xeon).", "PBEsol single point of a wire, in VASP, 2 runs (20 atoms): 161 to 162 s each on 32 vCPUs (AMD EPYC, Intel Xeon).", "PBEsol single point of a bulk crystal, in VASP (8 atoms): 64 s on 16 vCPUs (AMD EPYC).", "RPBE bands of a wire, in VASP, 2 runs (20 atoms): 932 to 1,045 s each on 32 vCPUs (AMD EPYC, Intel Xeon).", "RPBE single point of a wire, in VASP, 2 runs (20 atoms): 213 to 248 s each on 32 vCPUs (AMD EPYC).", "RPBE single point of a bulk crystal, in VASP (8 atoms): 96 s on 16 vCPUs (AMD EPYC).", "r²SCAN relaxation and then bands of a wire, in VASP (20 atoms): 5,720 s on 32 vCPUs (AMD EPYC)."]}